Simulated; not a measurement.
{"material": "amorphous SiO₂/largely crystalline HfO₂ with an oxide layer of 50% Ta and 50% Y, at 3.6×10¹⁴ cations/cm²", "family": "thinner and thicker dipole layers between amorphous silica and largely crystalline hafnia", "design": {"dopant": "Y", "codopant": "Ta", "share": 50, "cations": 4}, "added_cations_1e14_per_cm2": {"Ta": 1.81, "Y": 1.81}, "method": "Learned potentials made this structure. NEP89 quenched the two films, and PET-MAD relaxed them, and then, with every mass set to 25 u, melted the middle of the stack at 5000 K, held it at 3200 K for 4.5 ps, cooled it to 1400 K in 9 ps and then to 100 K, and relaxed it. r²SCAN at 500 eV (PAW, Γ point, dipole correction) then relaxed it for up to 12 steps, towards 0.12 eV/Å. Atoms tagged 0 stayed where the potentials put them, and those tagged 2 moved as one body. The undoped stacks' and crystalline oxides' values were calculated beforehand in the DFT code, with the same PAW files. A threshold shift is the vacuum step of a blank, which is the same stack with a layer of HfO₂, less this stack's. The blank's layer has as many cations as this one. What HSE06 adds to the blank is taken from a blank with eight. No cell was tested for whether bonds still join the silica to the hafnia.", "check_against_measurements": "At this dose the method failed its check. With La, Al and Y, mean shifts from the blank were 0.165 V off, where predicting no shift gives 0.166, though the three came out in the measured order. From the stack with no layer, which wasn't the check's zero, they were 0.05 V off. The measured values were interpolated or scaled from other doses, and the other elements and quantities are unchecked at this one. Measured with Ta alone, in other stacks: about +0.1 V from a cap of unknown dose (Sato et al., VLSI Symposium 2008). Measured with Y alone, in other stacks: −0.14 V for 0.1 nm of its oxide, and −0.22 V for 0.7 nm (Zheng et al., IEEE Transactions on Electron Devices, 2022).", "limits": "There is no silicon channel, gate metal or fixed charge, and the layer was put at the interface by hand. The potentials have no explicit long-range electrostatics. PET-MAD's energies favour large dipoles more than r²SCAN's do, so it probably exaggerates differences between layers. The slab's free faces can set its gap. The melt's height is fixed by an assumed volume for each oxide, which the added thickness mostly repeats.", "note": "This is one small glass. Its step scatters from glass to glass by 0.6 to 1.2 V, depending on the layer, so only the mean of many is a prediction. A state's shares are as the DFT code divides it among the atoms, and another division would give other shares.", "zero_of_the_shifts": "The blank only adds HfO₂ to HfO₂, which should shift nothing, yet its vacuum step lies 0.21 ± 0.05 V from that of the stack with no layer, for an unknown cause. So the zero of these shifts is unsure by about that much, and those from the blank were mostly more negative than the measured ones. This layer's mean shift is negative from the blank and positive from the stack with no layer, so the calculation doesn't show which way it moves a threshold.", "threshold_shift_of_all_cells_V": {"mean": -0.13, "standard_error": 0.082, "cells": 127, "mean_from_the_stack_with_no_layer": 0.084}, "r2SCAN": {"vacuum_step_hafnia_less_silica_eV": -0.796, "slab_gap_eV": 3.553, "highest_filled_state_shares": {"O": 0.95, "Si": 0.0, "Hf": 0.05, "Y": 0.0, "Ta": 0.0}, "lowest_empty_state_shares": {"O": 0.42, "Si": 0.01, "Hf": 0.48, "Y": 0.02, "Ta": 0.07}, "threshold_shift_V": -0.775, "largest_force_left_eV_per_angstrom": 1.797, "dopants": {"Ta": {"effective_coordination_number": 5.01, "oxygen_bond_angstrom": 1.94, "share_of_its_oxygens_on_Si": 0.27, "share_of_its_oxygens_on_Hf": 0.64}, "Y": {"effective_coordination_number": 5.27, "oxygen_bond_angstrom": 2.287, "share_of_its_oxygens_on_Si": 0.33, "share_of_its_oxygens_on_Hf": 0.67}}, "Si_O_Si_bridges": 42, "oxygens_on_one_Si": 12, "O_O_bonds": 0}, "structure_from_the_learned_potentials": {"cell_angstrom": [10.5, 10.5, 28.0], "elements": "O O O O O Si Si O O O O O O O Si O O Si O O O Si Si Si Si O O Si O O O Si O Si O O O O O O O Si O O O Si O Si O O Si Si O O Si O Si O O Si Si O O O Si O Si O O Si O Si Hf Hf Hf Hf Hf O O O O Hf O O Hf O Hf Hf Hf O O O O Hf O Hf O O O O O O O O O O O O O O O Hf Hf O Hf O Hf O O O Hf O Hf O O O O Hf O Hf O Hf Hf Hf O O O O O O O O O Hf Y O O Ta O O O O O O Ta Y", "tags": "111011110011111000011110100010110000011011011000010000010010110001100001212121212122212122111222111222212211211212212212111122111111212212212211111111111111", "positions_angstrom": [[6.078, 9.417, 13.766], [2.172, 7.903, 10.646], [2.52, 4.763, 9.958], [6.349, 4.383, 5.764], [9.908, 1.992, 12.039], [2.082, 7.44, 12.203], [0.072, 5.952, 13.737], [2.67, 5.871, 12.326], [3.03, 7.819, 6.116], [0.044, 4.913, 8.494], [10.241, 0.387, 9.872], [7.97, 3.511, 13.002], [7.773, 10.051, 11.713], [6.621, 6.346, 9.243], [2.762, 1.414, 10.695], [4.617, 9.996, 6.285], [5.6, 1.878, 5.77], [1.66, 4.864, 8.551], [2.139, 3.711, 7.518], [1.254, 5.721, 14.803], [5.563, 6.403, 14.155], [6.274, 6.357, 10.819], [2.473, 8.985, 9.448], [7.954, 4.515, 6.028], [7.107, 0.018, 13.162], [3.749, 8.804, 8.465], [10.024, 2.492, 7.45], [2.183, 3.877, 5.898], [6.421, 2.791, 10.007], [4.959, 3.397, 7.844], [3.118, 1.398, 12.229], [9.586, 3.185, 13.09], [3.728, 3.622, 5.468], [8.817, 10.15, 6.164], [9.662, 0.844, 5.433], [1.021, 2.878, 5.302], [1.15, 9.013, 8.463], [4.645, 6.303, 10.774], [6.887, 8.97, 9.303], [2.187, 6.271, 7.956], [10.374, 4.586, 12.81], [3.559, 5.144, 11.147], [5.723, 0.973, 8.243], [9.327, 8.579, 9.989], [2.615, 10.403, 10.151], [6.803, 7.678, 8.315], [1.872, 5.429, 5.489], [10.202, 9.527, 8.947], [5.679, 7.827, 7.146], [6.233, 1.356, 12.809], [5.149, 3.364, 6.216], [10.038, 2.383, 5.822], [9.385, 9.998, 7.666], [8.171, 4.303, 7.644], [5.798, 0.552, 6.661], [3.943, 2.117, 9.851], [9.48, 3.697, 8.392], [8.848, 3.365, 5.282], [1.406, 2.262, 10.341], [4.233, 8.568, 6.951], [7.839, 8.848, 10.646], [9.351, 2.98, 9.821], [7.244, 10.468, 6.281], [8.555, 5.945, 5.512], [9.135, 7.288, 6.231], [0.568, 7.217, 12.761], [5.263, 2.312, 8.986], [8.223, 7.359, 7.59], [0.26, 7.228, 6.409], [1.817, 6.752, 6.444], [8.934, 8.699, 5.43], [10.346, 1.858, 10.49], [0.851, 1.408, 22.282], [7.776, 6.633, 17.41], [3.446, 3.158, 21.197], [8.058, 10.171, 17.12], [8.694, 6.658, 21.174], [3.419, 4.756, 16.954], [2.33, 4.906, 20.901], [6.582, 1.076, 17.316], [7.574, 4.909, 20.889], [4.726, 4.835, 18.614], [4.817, 3.162, 22.67], [7.259, 10.152, 22.707], [6.111, 1.406, 22.293], [8.836, 3.116, 19.02], [3.447, 6.66, 21.194], [7.257, 5.357, 13.922], [8.692, 10.158, 21.173], [2.003, 3.155, 22.718], [9.803, 9.772, 16.21], [3.463, 6.5, 18.958], [6.054, 6.06, 17.876], [6.111, 4.908, 22.29], [10.061, 3.157, 22.649], [0.856, 4.905, 22.284], [3.144, 8.276, 13.096], [6.107, 3.356, 18.307], [3.56, 7.021, 15.763], [4.856, 1.414, 20.711], [4.856, 8.408, 20.71], [7.26, 6.658, 22.705], [2.002, 6.658, 22.71], [3.962, 10.29, 18.883], [7.576, 8.407, 20.886], [10.103, 1.411, 20.692], [0.826, 0.071, 13.777], [8.722, 4.834, 17.029], [10.104, 8.412, 20.694], [6.74, 5.166, 11.83], [1.375, 1.173, 16.102], [6.113, 8.405, 22.289], [4.569, 8.315, 14.464], [7.259, 3.159, 22.707], [0.855, 8.409, 22.281], [1.897, 8.427, 17.463], [3.444, 10.161, 21.193], [4.815, 10.161, 22.665], [9.059, 1.634, 16.806], [2.001, 10.158, 22.714], [2.419, 2.937, 16.916], [0.888, 5.863, 17.63], [7.593, 3.087, 16.983], [8.86, 6.534, 19.017], [10.062, 6.659, 22.648], [4.815, 6.659, 22.67], [3.613, 3.075, 19.012], [5.023, 1.492, 18.585], [3.816, 1.534, 16.966], [2.643, 10.248, 17.353], [7.141, 7.591, 11.452], [10.044, 4.795, 18.602], [8.692, 3.159, 21.174], [10.194, 1.426, 18.607], [2.328, 1.41, 20.899], [10.104, 4.906, 20.696], [9.971, 2.613, 14.539], [2.33, 8.412, 20.9], [4.854, 4.912, 20.711], [0.767, 3.192, 18.089], [10.059, 10.164, 22.647], [7.575, 1.407, 20.895], [2.809, 3.116, 14.941], [6.194, 3.079, 11.888], [2.791, 0.967, 14.23], [8.304, 0.34, 14.232], [3.646, 9.785, 15.483], [2.496, 6.717, 17.343], [7.308, 8.404, 16.74], [4.344, 3.988, 11.998], [9.017, 6.22, 14.281], [6.842, 4.054, 15.371], [1.322, 0.439, 18.612], [8.793, 10.374, 18.93], [10.141, 0.685, 14.994], [3.341, 5.129, 14.485]]}, "structure_after_r2SCAN": {"cell_angstrom": [10.5, 10.5, 28.0], "elements": "O O O O O Si Si O O O O O O O Si O O Si O O O Si Si Si Si O O Si O O O Si O Si O O O O O O O Si O O O Si O Si O O Si Si O O Si O Si O O Si Si O O O Si O Si O O Si O Si Hf Hf Hf Hf Hf O O O O Hf O O Hf O Hf Hf Hf O O O O Hf O Hf O O O O O O O O O O O O O O O Hf Hf O Hf O Hf O O O Hf O Hf O O O O Hf O Hf O Hf Hf Hf O O O O O O O O O Hf Y O O Ta O O O O O O Ta Y", "tags": "111011110011111000011110100010110000011011011000010000010010110001100001212121212122212122111222111222212211211212212212111122111111212212212211111111111111", "positions_angstrom": [[5.658, 9.37, 13.385], [2.215, 7.921, 10.621], [2.46, 4.794, 9.98], [6.349, 4.383, 5.764], [9.903, 1.967, 11.998], [2.076, 7.54, 12.198], [-0.038, 5.996, 13.5], [2.686, 5.979, 12.351], [3.03, 7.819, 6.116], [0.044, 4.913, 8.494], [10.249, 0.387, 9.854], [7.934, 3.505, 12.911], [7.667, 10.118, 11.607], [6.62, 6.36, 9.263], [2.727, 1.437, 10.655], [4.617, 9.996, 6.285], [5.6, 1.878, 5.77], [1.66, 4.864, 8.551], [2.139, 3.711, 7.518], [1.047, 5.8, 14.684], [5.889, 6.603, 14.629], [6.236, 6.409, 10.837], [2.475, 9.002, 9.434], [7.954, 4.515, 6.028], [6.695, -0.022, 12.898], [3.749, 8.804, 8.465], [10.024, 2.492, 7.45], [2.183, 3.877, 5.898], [6.338, 2.91, 10.059], [4.959, 3.397, 7.844], [2.991, 1.388, 12.202], [9.541, 3.206, 12.974], [3.728, 3.622, 5.468], [8.817, 10.15, 6.164], [9.662, 0.844, 5.433], [1.021, 2.878, 5.302], [1.15, 9.013, 8.463], [4.607, 6.341, 10.714], [6.878, 9.004, 9.238], [2.187, 6.271, 7.956], [10.374, 4.568, 12.661], [3.496, 5.229, 11.132], [5.723, 0.973, 8.243], [9.31, 8.597, 9.989], [2.597, 10.436, 10.096], [6.803, 7.678, 8.315], [1.872, 5.429, 5.489], [10.202, 9.527, 8.947], [5.679, 7.827, 7.146], [5.908, 1.334, 12.525], [5.149, 3.364, 6.216], [10.038, 2.383, 5.822], [9.385, 9.998, 7.666], [8.171, 4.303, 7.644], [5.798, 0.552, 6.661], [3.921, 2.133, 9.843], [9.48, 3.697, 8.392], [8.848, 3.365, 5.282], [1.381, 2.293, 10.287], [4.233, 8.568, 6.951], [7.807, 8.889, 10.587], [9.322, 2.975, 9.81], [7.244, 10.468, 6.281], [8.555, 5.945, 5.512], [9.135, 7.288, 6.231], [0.512, 7.238, 12.57], [5.263, 2.323, 9.0], [8.223, 7.359, 7.59], [0.26, 7.228, 6.409], [1.817, 6.752, 6.444], [8.934, 8.699, 5.43], [10.336, 1.861, 10.445], [-0.131, 1.477, 21.749], [6.764, 6.821, 16.762], [2.463, 3.227, 20.664], [7.192, 10.27, 16.552], [7.712, 6.727, 20.641], [2.759, 4.668, 16.459], [1.347, 4.976, 20.368], [5.686, 1.155, 16.771], [6.592, 4.978, 20.356], [3.846, 4.929, 18.169], [3.834, 3.231, 22.137], [6.276, 10.221, 22.174], [5.128, 1.475, 21.76], [7.846, 3.229, 18.424], [2.464, 6.729, 20.661], [7.198, 5.304, 14.029], [7.71, 10.227, 20.64], [1.02, 3.224, 22.185], [9.13, 9.854, 16.089], [2.503, 6.503, 18.328], [5.291, 6.173, 17.751], [5.129, 4.977, 21.757], [9.078, 3.226, 22.116], [-0.127, 4.974, 21.751], [3.018, 8.438, 13.113], [5.165, 3.393, 17.812], [3.262, 6.846, 15.395], [3.873, 1.483, 20.179], [3.874, 8.477, 20.177], [6.277, 6.727, 22.172], [1.019, 6.727, 22.178], [3.107, 10.312, 18.483], [6.593, 8.476, 20.353], [9.121, 1.48, 20.159], [0.322, -0.109, 13.647], [7.705, 4.936, 16.248], [9.121, 8.481, 20.161], [6.593, 5.3, 11.972], [0.632, 1.092, 15.954], [5.13, 8.474, 21.756], [4.398, 8.401, 14.65], [6.277, 3.228, 22.174], [-0.128, 8.478, 21.748], [1.146, 8.332, 16.612], [2.462, 10.23, 20.66], [3.833, 10.23, 22.132], [8.199, 1.701, 16.338], [1.018, 10.227, 22.181], [1.54, 3.002, 16.537], [0.119, 5.7, 17.184], [6.666, 3.048, 16.553], [7.95, 6.566, 18.346], [9.08, 6.728, 22.115], [3.833, 6.728, 22.137], [2.672, 3.12, 18.511], [4.131, 1.544, 18.109], [2.894, 1.524, 16.573], [1.741, 10.156, 17.068], [7.096, 7.663, 11.408], [9.084, 4.864, 18.059], [7.71, 3.228, 20.641], [9.374, 1.337, 18.117], [1.345, 1.479, 20.366], [9.121, 4.975, 20.163], [9.819, 2.607, 14.434], [1.348, 8.48, 20.368], [3.871, 4.982, 20.178], [-0.155, 3.127, 17.69], [9.077, 10.233, 22.114], [6.592, 1.476, 20.362], [2.145, 3.048, 14.581], [6.087, 3.167, 11.96], [2.31, 0.858, 14.084], [7.676, 0.326, 14.179], [3.229, 9.786, 15.447], [1.677, 6.6, 16.555], [6.096, 8.633, 16.205], [4.213, 4.056, 12.014], [8.95, 6.261, 14.005], [5.88, 3.768, 14.707], [0.346, 0.123, 18.365], [7.771, 10.462, 18.416], [9.594, 0.628, 14.747], [3.388, 4.783, 14.282]]}, "run_times": ["melt and quench of 2 cells with the learned potential PET-MAD, 64 runs (156 atoms): 2,221 to 5,518 s each on 4 vCPUs (AMD EPYC, Intel Xeon).", "r²SCAN relaxation, 127 runs (156 atoms): 96 to 543 s each on 16 vCPUs (AMD EPYC, Intel Xeon).", "HSE06 single point, 4 runs (156 atoms): 345 to 803 s each on 16 vCPUs (AMD EPYC, Intel Xeon)."]}